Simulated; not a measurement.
{"formula": "VO(PO4)", "space_group": "P4/n", "property": "point defect", "of": {"defect": "interstitial H"}, "method": {"name": "HSE06 supercell at one k-point, with the atoms held where r²SCAN+rVV10 left them after a search in PBEsol, and corrected for its size", "program": "VASP 6.6.1, with our DFT code for the band gap and the permittivities, and pydefect 0.10.1 for the correction", "known_error": "This sort of defect wasn't checked systematically, but donors' levels deeper than 0.1 eV were 0.3 eV from measured ones on average, and anion vacancies' 0.5 eV."}, "notes": ["Charges from +1 to −1 were calculated, in a supercell of 84 atoms whose images lie 9.7 Å apart. There, at one mean-value k-point, away from Γ, VASP relaxed eleven defect structures with PBEsol, and then, with r²SCAN+rVV10, the best at each charge that the defect held. A relaxation stops, often at its first step in the second functional, once it is predicted to gain under 4 meV more in the first or 8 meV in the second, and that gain is counted. One that runs out of steps may have up to 50 meV left. The size correction (after Kumagai and Oba) uses a static permittivity of 3.8 to 18.3 by axis.", "Only its likeliest places were calculated, so a lower one may have been missed. Only the nearest neighbours are listed, so longer bonds may be left out.", "In such a compound of V, HSE06's gap may be too wide as well as too narrow, and the levels' depths err with it.", "The remaining notes are on the crystal's structure and ground state.", "The gap in r²SCAN+rVV10 is typically 20 to 30% too narrow, by our tests."], "caution": "Some of these results are doubtful; see the notes after them.", "values": {"host_band_gap_eV": 3.1, "stable_charges": [1, 0], "further_charges_may_be_stable": true, "transition_levels": [{"charges": "+1/0", "above_valence_band_eV": 1.92, "below_conduction_band_eV": 1.18}]}, "structure": {"origin_choice": 2, "cell": {"a": 6.16, "c": 4.156}, "sites": [["V", "2c", 0.25, 0.25, 0.1235], ["P", "2a", 0.25, 0.75, 0], ["O", "2c", 0.25, 0.25, 0.7458], ["O", "8g", 0.0486, 0.7272, 0.7845]], "relaxed_in": "r²SCAN+rVV10", "starting_structure": "a calculated one from the Materials Project"}, "ground_state": {"method": "r²SCAN+rVV10", "program": "our DFT code", "energy_above_hull_meV_per_atom": 21, "magnetic_order": "none"}, "notes_on_the_results": {"notes": ["VASP then ran HSE06 on two of the defect's structures and on the perfect cell, with the atoms held. Those are the states that were stable in r²SCAN or might become so, and the hybrid hasn't tested any other charge. The valence-band top is the perfect cell's highest level, moved by r²SCAN's step from its k-point to the true top, and the gap of 3.1 eV is HSE06's by our DFT code.", "As the Fermi level rises through the gap, the defect's charge goes from +1 to 0. (+1/0) lies 1.92 eV above the valence-band top and 1.18 eV below the conduction-band bottom. No negative state was found to be stable in the gap (but no starting structure put a second electron into the first one's distortion).", "Counting from the valence-band top, the study from r²SCAN+rVV10's energies, in the same gap, has (+1/0) at 2.13 eV. That study's energy at a charge of 0 isn't plain r²SCAN's, whose self-interaction tends to spread a carrier. The trapped electron's energy is taken from its orbital, as calculated in the same structure without that carrier.", "At a charge of +1, it has 1 O at 1.07 Å. At a charge of 0, with one unpaired electron and 84% of the atoms' spin on one V, it has 1 O at 1.04 Å.", "At a charge of 0, HSE06 leaves a force of 1.0 eV/Å, net of any in the perfect cell, on an atom, so that state might gain up to some tenths of an eV by relaxing. With self-interaction taken out, the study in r²SCAN traps an electron 0.98 eV from the conduction-band bottom, at a charge of 0. Methods can differ by half an eV or more on such a carrier, even on one structure.", "The remaining notes are on the crystal's structure and ground state.", "The crystal lies 21 meV per atom above another structure of this formula, one from the Materials Project in space group P4/n too but with its atoms arranged differently."]}, "run_times": {"this_property": ["Our DFT code, r²SCAN single point, 2 runs (14 atoms): 7 s (54 k-points) and 11 s (216 k-points) on 4 vCPUs (AMD EPYC).", "Our DFT code, r²SCAN single point with band energies, 3 runs (14 atoms): from 6 s (54 k-points, bands at 6 k-points) to 12 s (54 k-points, bands at 67 k-points) on 4 vCPUs (AMD EPYC), summing to 28 s.", "Our DFT code, HSE06 single point with band energies (14 atoms, 54 k-points, bands at 1 k-point): 34 s on 16 vCPUs (AMD EPYC).", "Our DFT code, r²SCAN DFPT Γ-point phonons, permittivity and Born charges with their ground state (14 atoms, 90 k-points, further k-points of its own for the field's response): 34 s on 16 vCPUs (AMD EPYC).", "pydefect, finite-size charge corrections, 17 runs: 2 to 3 s each on 4 vCPUs, summing to 39 s.", "Its runs, timed or not, include those on the perfect crystal, and the semilocal search for the defect's structures."]}}